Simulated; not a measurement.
{"formula": "HgTcO4F", "space_group": "C2/m", "property": "relaxed structure and formation energy", "method": {"name": "r²SCAN+rVV10", "program": "dft", "known_error": "On layered crystals in our tests, it missed measured formation enthalpies by 0.08 eV per atom and volumes by 1.9% on average. Its competing phases and elements may have used any of our builds. Put on one zero, their energies agreed within 0.13 meV per atom in nine of ten, but about one magnetic run in fifty ended in another state."}, "notes": ["A learned potential took the relaxation's first steps, and DFT finished it. No distortion of lower symmetry was looked for, except any that an order of spins or orbitals brings, so the crystal may be unstable against one.", "The values with spin–orbit coupling rest on a further run, with no atom moved. All the others leave it out.", "The hull is built from a list of measured and predicted phases of these elements, in the same method. Most of those were relaxed by a learned potential and then loosely by DFT, which in a few left the potential's cell as it was.", "In our tests the cohesive energies of 22 transition metals missed by 0.4 eV per atom on average, and a compound carries its elements' errors in proportion.", "The density takes Tc's mass number as 98.", "A label such as O1 counts that element's sites, in the structure's order.", "Our list of phases has no other structure of this formula, so none was compared.", "Technetium has no stable isotope, so this crystal is radioactive.", "The gap in r²SCAN+rVV10 is typically 20 to 30% too narrow, by our tests."], "structure": {"cell": {"a": 9.166, "b": 7.566, "c": 7.635, "beta": 112.16}, "sites": [["Hg", "4i", 0.2014, 0, 0.1358], ["Tc", "4i", 0.3642, 0, 0.7308], ["O", "4i", 0.3345, 0, 0.4982], ["O", "4i", 0.4319, 0, 0.1353], ["O", "8j", 0.2217, 0.3167, 0.2201], ["F", "4i", 0.0131, 0, 0.8264]], "relaxed_in": "r²SCAN+rVV10", "before_relaxation": {"source": "a calculated one from the Alexandria database", "space_group": "C2/m", "cell": {"a": 9.334, "b": 7.855, "c": 8.358, "beta": 114.07}, "sites": [["Hg", "4i", 0.2003, 0, 0.1567], ["Tc", "4i", 0.3703, 0, 0.7206], ["O", "4i", 0.3361, 0, 0.5017], ["O", "4i", 0.4233, 0, 0.1457], ["O", "8j", 0.214, 0.3208, 0.2339], ["F", "4i", 0.0237, 0, 0.8434]]}}, "values": {"formation_energy_eV_per_atom": -1.304, "energy_above_hull_meV_per_atom": 48, "cohesive_energy_eV_per_atom": 4.11, "band_gap_eV": 2.68, "gap_is_direct": false, "least_direct_gap_eV": 2.83, "density_g_per_cm3": 5.17, "volume_Å3_per_atom": 17.51, "magnetic_order": "none", "formation_energy_with_spin_orbit_eV_per_atom": -1.297, "band_gap_with_spin_orbit_eV": 2.6, "least_direct_gap_with_spin_orbit_eV": 2.72, "dimensions_of_bonding": 2, "is_polar": false, "nearest_neighbours_Å": {"Tc–O": 1.69, "Hg–F": 2.09}, "neighbours": {"Hg": "2 F at 2.09 and 2.34 Å and 4 O (1 at 2.11, 2 at 2.47 and 1 at 2.57 Å)", "Tc": "4 O (1 at 1.69, 2 at 1.70 and 1 at 1.76 Å) [TcO₄ tetrahedron]", "O1": "1 Tc at 1.69 Å and 1 Hg at 2.57 Å (Tc–O–Hg 162°)", "O2": "1 Tc at 1.76 Å and 1 Hg at 2.11 Å (Tc–O–Hg 147°)", "O3": "1 Tc at 1.70 Å and 1 Hg at 2.47 Å (Tc–O–Hg 148°)", "F": "2 Hg at 2.09 and 2.34 Å (104° apart)"}, "shortest_distances_of_other_pairs_Å": {"Hg–Hg": 3.49, "Hg–Tc": 3.72, "Tc–Tc": 3.92}, "lowest_mixture_of_other_formulas": [{"formula": "HgTc2O8", "space_group": "P-3m1", "share_of_atoms": 0.786, "formation_energy_eV_per_atom": -1.267, "structure_is_from": "OQMD"}, {"formula": "HgF2", "space_group": "Pnma", "share_of_atoms": 0.214, "formation_energy_eV_per_atom": -1.662, "structure_is_from": "the Materials Project"}], "energy_above_that_mixture_meV_per_atom": 48}, "notes_on_the_results": {"notes": ["Through its 4 O and 2 F, Hg shares an edge with 1 Hg, and corners with 4 Tc. Through its 4 O, Tc shares corners with 4 Hg.", "The strongest bonds, judged by their lengths, form layers, and the shortest contact between those is Hg–O at 2.57 Å.", "The formation energy is relative to solid Hg, hcp Tc, O₂ molecules and F₂ molecules.", "The HgF₂ in the mixture lies 8 meV per atom below a measured form, which is in space group Fm-3m (COD 1010580).", "No moments survive from a start with parallel spins.", "The band gap is indirect, from the zone-boundary point k = (0, 0, 0.5) to the zone-boundary point k = (1, 0, −0.5). The least direct gap lies at the zone-boundary point k = (1, 0, −0.5). Here k is in the reciprocal axes of the conventional cell."]}, "run_times": {"relaxation_and_ground_state": ["The learned potential PET-MAD, first guess at the structure, which DFT may not use (14 atoms): 11 s on 4 vCPUs (AMD EPYC).", "r²SCAN+rVV10 single point, 2 runs (14 atoms): 13 s (32 k-points) and 21 s (45 k-points, spin-polarised) on 4 vCPUs (Intel Xeon).", "r²SCAN+rVV10 relaxation, 2 runs (14 atoms): 13 s (192 k-points, 2 steps) and 23 s (45 k-points, 12 steps) on 16 vCPUs (Intel Xeon).", "r²SCAN+rVV10 single point with band energies, 3 runs (14 atoms, 45 k-points): from 9 s (bands at 38 k-points) to 21 s (bands at 108 k-points) on 16 vCPUs (Intel Xeon), summing to 40 s.", "r²SCAN+rVV10+SOC single point with band energies (14 atoms, 32 k-points, bands at 12 k-points): 15 s on 16 vCPUs (Intel Xeon).", "Together these used 27 vCPU-minutes."]}}